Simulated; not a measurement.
{"formula": "Cu3(PO4)2·H2O", "space_group": "C2/c", "property": "relaxed structure and formation energy", "method": {"name": "r²SCAN", "program": "dft", "known_error": "On oxides and halides in our tests, it missed measured formation enthalpies by 0.07 eV per atom and volumes by 1% on average. Its competing phases and elements may have used any of our builds. Put on one zero, their energies agreed within 0.13 meV per atom in nine of ten, but about one magnetic run in fifty ended in another state."}, "notes": ["The hull is built from a list of measured and predicted phases of these elements, in the same method. Most of those were relaxed by a learned potential and then loosely by DFT, which in a few left the potential's cell as it was.", "In our tests the cohesive energies of 22 transition metals missed by 0.4 eV per atom on average, and a compound carries its elements' errors in proportion.", "A label such as Cu1 counts that element's sites, in the structure's order.", "The formation energy is relative to fcc Cu, H₂ molecules, black P (measured enthalpies usually start from red P or else from white P, which lies higher) and O₂ molecules.", "Our list of phases has no other structure of this formula, so none was compared.", "Its gap is called direct or indirect in the zone of the magnetic cell, which is twice as large as the crystal's primitive cell and folds its bands.", "r²SCAN can choose the wrong magnetic order, or give one to a crystal that really has none."], "caution": "Some of these results are doubtful; see the notes after them.", "structure": {"cell": {"a": 17.834, "b": 6.181, "c": 12.169, "beta": 104.38}, "sites": [["Cu", "8f", 0.0895, 0.1887, 0.3612], ["Cu", "8f", 0.1137, 0.4082, 0.6826], ["Cu", "8f", 0.2619, 0.4071, 0.0992], ["H", "8f", 0.0299, -0.0044, 0.136], ["H", "8f", 0.0466, 0.2357, 0.0951], ["P", "8f", 0.068, 0.3197, 0.9031], ["P", "8f", 0.2471, 0.1054, 0.6437], ["O", "8f", 0.0185, 0.261, 0.6256], ["O", "8f", 0.0213, 0.1534, 0.1468], ["O", "8f", 0.0829, 0.4929, 0.324], ["O", "8f", 0.0968, 0.3833, 0.0267], ["O", "8f", 0.1109, 0.1188, 0.8723], ["O", "8f", 0.1632, 0.1671, 0.6231], ["O", "8f", 0.2039, 0.2062, 0.3892], ["O", "8f", 0.2151, 0.4471, 0.2293], ["O", "8f", 0.2446, 0.4036, 0.9273]], "relaxed_in": "r²SCAN", "before_relaxation": {"source": "a measured one from the Crystallography Open Database", "space_group": "C2/c", "cell": {"a": 18.05, "b": 6.2, "c": 12.26, "beta": 105.5}, "sites": [["Cu", "8f", 0.0922, 0.1823, 0.3607], ["Cu", "8f", 0.113, 0.4051, 0.6832], ["Cu", "8f", 0.2499, 0.4117, 0.0918], ["H", "8f", 0.024, 0.019, 0.136], ["H", "8f", 0.032, 0.207, 0.099], ["P", "8f", 0.0717, 0.324, 0.9029], ["P", "8f", 0.2455, 0.106, 0.6424], ["O", "8f", 0.0152, 0.2717, 0.6175], ["O", "8f", 0.0198, 0.1489, 0.1438], ["O", "8f", 0.083, 0.4877, 0.3231], ["O", "8f", 0.1065, 0.3831, 0.0271], ["O", "8f", 0.111, 0.1243, 0.8663], ["O", "8f", 0.1611, 0.1674, 0.6208], ["O", "8f", 0.2063, 0.2049, 0.3887], ["O", "8f", 0.2155, 0.4481, 0.2309], ["O", "8f", 0.2467, 0.4058, 0.9287]]}}, "values": {"formation_energy_eV_per_atom": -1.552, "energy_above_hull_meV_per_atom": 1, "cohesive_energy_eV_per_atom": 4.6, "band_gap_eV": 1.18, "gap_is_direct": true, "least_direct_gap_eV": 1.18, "density_g_per_cm3": 4.07, "volume_Å3_per_atom": 10.15, "magnetic_order": "antiferromagnetic", "kind_of_order_is_decided_in_this_method": true, "net_moment_μB_per_formula_unit": 0.0, "dimensions_of_bonding": 3, "is_polar": false, "nearest_neighbours_Å": {"H–O": 1.0, "P–O": 1.5, "Cu–O": 1.9}, "neighbours": {"Cu1": "5 O (4 at 1.93 to 1.99 and 1 at 2.60 Å)", "Cu2 and Cu3": "5 O at 1.90 to 2.25 Å [more O from 2.86 Å]", "H1 and H2": "1 O at 1.00 Å, facing 1 O at 1.60 to 1.64 Å (O–H···O 163 to 172°)", "P1 and P2": "4 O at 1.50 to 1.57 Å", "O1 and O6": "1 P at 1.50 to 1.54 Å and 1 Cu at 1.90 to 1.96 Å (P–O–Cu 131 to 136°)", "O2": "2 H at 1.00 Å (108° apart) and 2 Cu at 1.97 and 2.60 Å (Cu–O–Cu 105°)", "O3, O7, O8 and O9": "1 P at 1.54 to 1.57 Å and 2 Cu at 1.93 to 2.04 Å", "O4": "1 P at 1.52 Å and 1 Cu at 2.25 Å (P–O–Cu 158°)", "O5": "1 P at 1.55 Å and 2 Cu at 1.94 and 2.21 Å"}, "shortest_distances_of_other_pairs_Å": {"Cu–Cu": 3.04}, "lowest_mixture_of_other_formulas": [{"formula": "CuHPO4", "space_group": "R-3", "share_of_atoms": 0.525, "formation_energy_eV_per_atom": -1.654, "structure_is_from": "the Materials Project"}, {"formula": "Cu9O2(PO4)4(OH)2", "space_group": "P-1", "share_of_atoms": 0.438, "formation_energy_eV_per_atom": -1.475, "structure_is_from": "the Materials Project"}, {"formula": "H2O", "space_group": "Cmc2_1", "share_of_atoms": 0.037, "formation_energy_eV_per_atom": -1.045, "structure_is_from": "the Materials Project"}], "energy_above_that_mixture_meV_per_atom": 1}, "measured": ["Measured at 293 K: a = 17.794 Å, b = 6.189 Å, c = 12.182 Å and β = 105.38° (Riou et al., Revue de Chimie Minerale 22, 776, 1985; COD 1518100). The relaxed volume is 0.5% larger. In the measured cell, the relaxed fractional coordinates put every atom but H within 0.21 Å of its measured place, and every H within 0.31 Å. A measured place of H is often rough, above all where it was found with X-rays, which hardly see H and put it too near the atom that it is bonded to.", "The calculation began from the structure of COD 1529831 (Effenberger, Journal of Solid State Chemistry 57, 240, 1985).", "Measured: volume 10.33 Å³/atom (diffraction)."], "notes_on_the_results": {"notes": ["DFT reaches this structure both by itself and after a learned potential has taken the relaxation's first steps. No distortion of lower symmetry was looked for, except any that an order of spins or orbitals brings, so the crystal may be unstable against one.", "Through its 5 O, Cu1 shares edges with 2 Cu, and corners with 1 Cu (Cu–O–Cu 119°) and 3 P. Through its 5 O, Cu2 shares corners with 2 Cu (Cu–O–Cu 111 to 119°) and 5 P. Through its 5 O, Cu3 shares edges with 2 Cu, and corners with 1 Cu (Cu–O–Cu 111°) and 5 P. Through its 4 O, P1 shares corners with 6 Cu. Through its 4 O, P2 shares corners with 7 Cu.", "The relaxed crystal is itself among the listed phases, one from the Materials Project, and the Materials Project or the COD lists a sample in its space group.", "Without a U, the gap in r²SCAN of a compound with moments on an open d shell can be several times too narrow."]}, "run_times": {"relaxation_and_ground_state": ["The learned potential PET-MAD, first guess at the structure, which DFT may not use (64 atoms): 15 s on 4 vCPUs (Intel Xeon).", "r²SCAN single point, 84 runs: from 10 s (64 atoms, 24 k-points, light settings) to 2.0 min (128 atoms, 36 k-points, spin-polarised) on 16 vCPUs (AMD EPYC), summing to 46 min.", "r²SCAN relaxation, 3 runs (spin-polarised): from 59 s (64 atoms, 30 k-points, 8 steps) to 69 s (128 atoms, 8 k-points, 7 steps) on 16 vCPUs (AMD EPYC), summing to 3.1 min.", "r²SCAN single point with band energies, 3 runs (128 atoms, 36 k-points, spin-polarised): from 3.5 min (bands at 31 k-points) to 6.4 min (bands at 78 k-points) on 16 vCPUs (AMD EPYC), summing to 14 min.", "Together these used 17 vCPU-hours."]}}